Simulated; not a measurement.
{"formula": "CaInAs", "space_group": "P4/nmm", "property": "plasma frequency and Fermi velocity", "method": {"name": "r²SCAN+rVV10", "program": "The DFT code and BoltzTraP2 26.3.1", "known_error": "In our tests on 28 metals, its plasma frequencies missed the measured ones by 13% in the median and were mostly too high, most of all in the magnets Fe and FeSn, at 1.7 and 2.6 times the measured."}, "notes": ["BoltzTraP2 interpolated the bands from 126 irreducible k-points. The sums over the Fermi surface are at 300 K, without spin–orbit coupling. The plasma frequency is Drude's, unscreened. All electrons are taken to have one mean free path λ, which isn't calculated. Correlations that make electrons heavier are left out."], "values": {"plasma_frequency_eV": 3.58, "rms_fermi_velocity_1e5_m_per_s": 6.88, "resistivity_times_mean_free_path_1e-16_ohm_m2": 28.1, "lowest_plasma_frequency_eV": 2.4, "highest_plasma_frequency_eV": 4.04, "resistivity_times_mean_free_path_along_best_axis_1e-16_ohm_m2": 22.7, "resistivity_times_mean_free_path_along_worst_axis_1e-16_ohm_m2": 53.7}, "structure": {"origin_choice": 2, "cell": {"a": 4.184, "c": 9.183}, "sites": [["Ca", "2c", 0.25, 0.25, 0.1583], ["In", "2c", 0.25, 0.25, 0.5586], ["As", "2c", 0.25, 0.25, 0.8356]], "relaxed_in": "r²SCAN+rVV10", "starting_structure": "a calculated one from the Alexandria database"}, "ground_state": {"method": "r²SCAN+rVV10", "program": "dft", "energy_above_hull_meV_per_atom": 57, "magnetic_order": "none"}, "notes_on_the_results": {"notes": ["The plasma frequency is 4.04 eV in the ab plane and 2.40 along c, with a root mean square of 3.58. On their own k-mesh, these sums have 0.28 states per eV and atom at the Fermi level.", "The resistivity times λ is 22.7 × 10⁻¹⁶ Ω m² in the ab plane and 53.7 along c, with a harmonic mean of 28.1."]}, "run_times": {"this_property": ["r²SCAN+rVV10 single point with band energies, 2 runs (6 atoms, 294 k-points): 14 s (bands at 60 k-points) and 15 s (bands at 126 k-points) on 4 vCPUs (AMD EPYC).", "r²SCAN+rVV10 single point with band energies (6 atoms, 294 k-points, bands at 320 k-points): 9 s on 16 vCPUs (AMD EPYC).", "BoltzTraP2, band interpolation and Boltzmann transport, 2 runs (6 atoms, 7 bands): 6 s (60 irreducible k-points) and 6 s (126 irreducible k-points) on 4 vCPUs (Intel Xeon).", "Together these used 5.1 vCPU-minutes."]}}